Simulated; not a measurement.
{"property": "core-level binding energies and their shifts (XPS)", "surface": "bare CoSi₂(111), ending in a Si–Co–Si trilayer", "species": "RuO4 (ruthenium tetroxide), adsorbed whole. Its Ru is bonded to 1 Co of the surface; 4 of its O are each bonded to 1 Si of the surface. Within the slab 2 Si–Si bonds opened.", "structure_from": "r²SCAN+rVV10 in our DFT code relaxed it, after a search with a learned potential. It's the lowest structure found in which the adsorbate stays whole, but the search also met a lower product of a reaction. In that functional it lies at -7.10 eV from the clean slab and the free adsorbate.", "series": ["Core levels after adsorption of RuO4 on bare silicides and aluminides, changing the compound"], "slab": "The slab was cut from the bulk crystal, with 3 Si–Co–Si trilayers. The lowest is held at the bulk's places. Here its cell has 54 Si, 27 Co, Ru and 4 O in all, on 1.10 nm², which makes 0.91 of the added species per nm².", "definition": "A binding energy is the energy that takes one electron out of that atom's core shell, with the other electrons relaxed and the nuclei held, as in the main line of an X-ray photoelectron spectrum (XPS). It counts from the Fermi level. For a shift from a gas, the clean face's work function is added. A shift is this line less the other, so that a positive one is a higher binding energy. Its initial-state part is the change in the depth of the shell's Kohn–Sham level without a hole, and its final-state part is the rest, which is negative where the hole is better screened. Satellites, multiplets and vibrations are left out.", "method": "Plane-wave PAW DFT in VASP 6.6.1, in r²SCAN, RPBE and PBEsol, all on that one structure, with a cutoff of 450 eV, real-space projectors, Gaussian smearing of 0.15 eV, a shifted 3×3 mesh, and the Coulomb kernel cut off across the vacuum. The PAW files are Si_GW, Co, Ru and O. Each energy is the difference of two self-consistent total energies, with and without the hole (ΔSCF). The hole is spherical and has no spin, and the rest of the core is frozen. The runs are spin-polarised, with a free moment. The electron goes to the Fermi level. Our own classical correction, for a charge and its mirror image with the calculated dipole, takes out the repulsion of the hole's periodic images. Where a run lost the species' moment, it was started again with a moment held at first and then freed, and the lower state is used, unless that start failed or strongly magnetised the slab. Charges are Bader's, from critic2, and count the hole's own. They're only a rough guide to a shift, since a hole makes its atom's basin swell, and the border between two atoms of one element moves easily. So a species' gain of Bader electrons overstates what the hole draws from the slab, most of all where its atom is bonded to the surface. A bond here is a distance within about 0.4 Å of the sum of two covalent radii.", "scale": "The calculation gives only differences, so each functional is made to match one measured line of each element, which no shift depends on: Ru 3d5/2 at 280 eV from the Fermi level in ruthenium (as given by the X-Ray Data Booklet); O 1s at 539.9 eV in H2O gas (as given by Ozaki et al., 2016); Co 2p3/2 at 778.06 eV from the Fermi level in CoTe₂ (as given by Shelke et al., 2025); Si 2p3/2 at 107.1 eV in SiH4 gas (our estimate from the 107.3 eV that Ozaki et al., 2016 give for Si 2p, which we take for the doublet's centre).", "known_errors": "Our lab check was on faces of metals, clean and with atoms or small molecules. r²SCAN missed 19 measured shifts of the substrate's own top atoms by 0.07 eV on average, or 20% of their mean size (RPBE by 0.06 eV and PBEsol by 0.06 eV), and by 0.1 at most, and had the right sign in 15 of the 15 of 0.2 eV or more. It missed 34 binding energies by 0.20 eV on average, or 0.05% (RPBE by 0.26 eV and PBEsol by 0.27 eV), and by 0.7 at most. In a change of those from one species or surface to another it missed by 0.29 eV, or 23% of the changes' mean size. That met our own marks. It had no case like this one, with such a species on this sort of substrate, so these values' errors may be larger. A transition metal's own line in a compound is less sure: r²SCAN missed 6 measured shifts of Ti, Cr, Fe and Co between gases by 0.45 eV on average, or 18% (HSE06 by 0.30 eV). The scale of Ru and Co is set in a metallic crystal, and carries over to other materials less well. On such scales r²SCAN's binding energies of gases were off from measurements by -0.1 to +0.1 eV for Sn, -1.2 to -0.3 eV for Ti, -1.1 to -0.3 eV for Cr, +0.3 to +0.4 eV for Fe and +0.2 to +0.9 eV for Co (at most 0.3%), and no other element was tested. A distance between such a line and another element's has that error too, and shifts between like compounds should be surer. On the molecules by which we chose the PAW files, r²SCAN's shifts differed on average from those of all-electron PySCF, whose whole core relaxes, by 0.34 eV for Ru (5%; 3 molecules; 0.07 eV in the final-state part alone), 0.03 eV for O (2%; 8 molecules; 0.05 eV in the final-state part alone), 0.04 eV for Co (5%; 2 molecules; 0.17 eV in the final-state part alone) and 0.18 eV for Si (7%; 6 molecules; 0.11 eV in the final-state part alone). In tests on Al, Cu or Ru, a line moved by 0.02 eV on average and 0.07 at most with the holes twice as far apart, at the same coverage (6 holes, in PBEsol); by 0.01 eV on average and 0.02 at most with a finer k-mesh (6 holes, in PBEsol); by 0.04 eV on average and 0.14 at most with a cutoff of 600 eV and exact projectors (6 holes, in r²SCAN). At the top of a tall species the holes' distance moved one by 0.11 eV. No thicker slab of a metal was tested. No shift of a surface species from a free molecule was checked against measurements, and such a one also has the error of the face's vacuum level. The lines are for this coverage, and include the field of the species in the other cells. In three PBEsol tests outside metals, a quarter of the coverage moved a line by 0.14 to 0.37 eV, or 14 to 27% of the species' change to the vacuum level. A line also depends on its structure: bonds 0.02 Å shorter moved one molecule's Hf 4f by 0.22 eV.", "doubts_on_the_structure": ["It counts as whole, but has 1 Ru–O bond stretched by over 18%, and so has gone part of the way to a reaction."], "substrate": {"about": "Its own lines are of a hole in a supercell of 81 atoms of the bulk crystal, at the slab's calculated lattice. The scales' crystals have lattices of their own, so even a pure metal's line can differ a little from the one that sets its scale.", "binding_energy_eV": {"Co 2p3/2": {"r²SCAN": 778.54, "RPBE": 778.61, "PBEsol": 778.59}, "Si 2p3/2": {"r²SCAN": 99.39, "RPBE": 99.5, "PBEsol": 99.58}}, "clean_face's_work_function_eV": {"r²SCAN": 5.29, "RPBE": 5.06, "PBEsol": 5.2}, "work_function_with_the_species_in_r²SCAN_eV": 5.69}, "lines": [{"line": "Ru 3d5/2", "atom": "Ru1", "which_is": "Ru in RuO4, bonded to 4 O, and to Co of the surface", "atoms_like_it_with_itself": 1, "bond_lengths_ang": {"O": [1.97, 1.97, 1.98, 2.0], "surface Co": [2.41]}, "height_over_the_clean_face's_outermost_heavy_atom_ang": 1.6, "doubt": "The atom has a moment, so its measured line is split by the hole's spin, and this is only about the mean of those parts.", "binding_energy_eV": {"r²SCAN": 280.52, "RPBE": 280.16, "PBEsol": 280.11}, "shifts": [{"from": "free RuO4's Ru bonded to 4 O", "eV": {"r²SCAN": -9.84, "RPBE": -9.66, "PBEsol": -9.54}, "initial-state_part_in_r²SCAN_eV": -4.8, "final-state_part_in_r²SCAN_eV": -5.04}], "in_r²SCAN": {"bader_charge_without_and_with_the_hole_e": [1.36, 0.87], "species'_gain_of_bader_electrons_with_the_hole": 1.24, "moment_without_and_with_the_hole_muB": [2.01, 0.44], "correction_for_the_hole's_images_already_included_eV": 0.0}}, {"line": "O 1s", "atom": "O2", "which_is": "O in RuO4, bonded to Ru, and to Si of the surface", "atoms_like_it_with_itself": 4, "bond_lengths_ang": {"Ru": [1.97], "surface Si": [1.63]}, "height_over_the_clean_face's_outermost_heavy_atom_ang": 1.5, "binding_energy_eV": {"r²SCAN": 529.28, "RPBE": 529.25, "PBEsol": 529.43}, "shifts": [{"from": "free RuO4's O bonded to Ru", "eV": {"r²SCAN": -4.75, "RPBE": -4.84, "PBEsol": -4.78}, "initial-state_part_in_r²SCAN_eV": -2.21, "final-state_part_in_r²SCAN_eV": -2.54}], "in_r²SCAN": {"bader_charge_without_and_with_the_hole_e": [-1.28, -0.83], "species'_gain_of_bader_electrons_with_the_hole": 0.72, "range_of_the_like_atoms'_initial-state_shifts_from_this_one_eV": [-0.05, 0.0], "correction_for_the_hole's_images_already_included_eV": 0.0}}, {"line": "Co 2p3/2", "atom": "Co3", "which_is": "surface Co bonded to 7 Si, and to Ru of the species", "atoms_like_it_with_itself": 1, "bond_lengths_ang": {"Si": "2.24 to 2.40", "species Ru": [2.41]}, "height_over_the_clean_face's_outermost_heavy_atom_ang": -0.7, "binding_energy_eV": {"r²SCAN": 778.48, "RPBE": 778.54, "PBEsol": 778.55}, "shifts": [{"from": "the substrate's own line", "eV": {"r²SCAN": -0.06, "RPBE": -0.07, "PBEsol": -0.05}, "initial-state_part_in_r²SCAN_eV": 0.06, "final-state_part_in_r²SCAN_eV": -0.12}], "in_r²SCAN": {"bader_charge_without_and_with_the_hole_e": [-0.94, -0.72], "moment_without_and_with_the_hole_muB": [0.28, 0.05], "correction_for_the_hole's_images_already_included_eV": 0.0}}, {"line": "Si 2p3/2", "atom": "Si4", "which_is": "surface Si bonded to 3 Co and 2 Si, and to O of the species", "atoms_like_it_with_itself": 2, "bond_lengths_ang": {"Co": [2.39, 2.43, 2.44], "Si": [2.47, 2.48], "species O": [1.63]}, "height_over_the_clean_face's_outermost_heavy_atom_ang": -0.1, "binding_energy_eV": {"r²SCAN": 99.75, "RPBE": 99.79, "PBEsol": 99.86}, "shifts": [{"from": "the substrate's own line", "eV": {"r²SCAN": 0.36, "RPBE": 0.3, "PBEsol": 0.29}, "initial-state_part_in_r²SCAN_eV": 0.17, "final-state_part_in_r²SCAN_eV": 0.19}], "in_r²SCAN": {"bader_charge_without_and_with_the_hole_e": [1.11, 0.41], "correction_for_the_hole's_images_already_included_eV": 0.0}}, {"line": "Si 2p3/2", "atom": "Si5", "which_is": "surface Si bonded to 3 Co, and to O of the species", "atoms_like_it_with_itself": 1, "bond_lengths_ang": {"Co": [2.3, 2.31, 2.4], "species O": [1.63]}, "height_over_the_clean_face's_outermost_heavy_atom_ang": 0.3, "binding_energy_eV": {"r²SCAN": 99.41, "RPBE": 99.49, "PBEsol": 99.59}, "shifts": [{"from": "the substrate's own line", "eV": {"r²SCAN": 0.02, "RPBE": -0.01, "PBEsol": 0.02}, "initial-state_part_in_r²SCAN_eV": -0.02, "final-state_part_in_r²SCAN_eV": 0.04}], "in_r²SCAN": {"bader_charge_without_and_with_the_hole_e": [1.33, 0.67], "correction_for_the_hole's_images_already_included_eV": 0.0}}, {"line": "Si 2p3/2", "atom": "Si6", "which_is": "surface Si bonded to 3 Co and Si, and to O of the species", "atoms_like_it_with_itself": 1, "bond_lengths_ang": {"Co": [2.31, 2.32, 2.38], "Si": [2.52], "species O": [1.61]}, "height_over_the_clean_face's_outermost_heavy_atom_ang": 0.6, "binding_energy_eV": {"r²SCAN": 99.2, "RPBE": 99.29, "PBEsol": 99.41}, "shifts": [{"from": "the substrate's own line", "eV": {"r²SCAN": -0.19, "RPBE": -0.21, "PBEsol": -0.17}, "initial-state_part_in_r²SCAN_eV": -0.15, "final-state_part_in_r²SCAN_eV": -0.04}], "in_r²SCAN": {"bader_charge_without_and_with_the_hole_e": [1.21, 0.6], "correction_for_the_hole's_images_already_included_eV": 0.0}}], "agreement_of_the_functionals": {"shifts_whose_sign_they_agree_on": 4, "shifts_whose_sign_they_disagree_on": 0, "other_shifts_within_0.1_eV_of_zero_in_one_or_more": 2, "their_mean_span": "0.09 eV, or 4% of the shifts' mean size"}, "clean_face's_top_atoms'_binding_energies_in_r²SCAN_eV": ["Si bonded to 3 Co and 3 Si, 0.0 Å deep: 98.54", "Co bonded to 7 Si, 0.7 Å deep: 778.24", "Si bonded to 4 Co and 3 Si, 1.4 Å deep: 99.23", "Si bonded to 4 Co, 2.9 Å deep: 99.33"], "structure": {"about": "In Å, with z along the outward normal. The atoms with lines are numbered, and the rest of the species and the slab's nearest atoms follow.", "cell_ang": [[11.259, 0.0, 0.0], [-5.629, 9.75, 0.0], [0.0, 0.0, 20.0]], "atoms": ["Ru1 0.00 0.00 0.00", "O2 1.96 -0.14 -0.10", "Co3 0.00 0.42 -2.37", "Si4 -2.12 -0.45 -1.69", "Si5 0.00 2.58 -1.33", "Si6 0.01 -3.07 -1.05", "O 0.00 1.97 0.18", "O 0.00 -2.00 0.14", "O -1.96 -0.14 -0.10", "Si 2.12 -0.45 -1.69", "Si 0.00 -1.68 -3.15", "Si 0.00 0.51 -4.65", "Co -1.78 3.72 -2.26", "Co 1.87 -2.77 -2.38", "Co 1.78 3.72 -2.27", "Co -1.87 -2.77 -2.38", "Si 1.89 1.59 -3.08", "Si -1.89 1.59 -3.08", "Co 0.00 -5.18 -2.16", "Co -4.09 0.70 -2.53", "Si -3.78 -1.64 -3.08", "Si 0.00 4.88 -3.11", "Co -7.16 0.70 -2.54", "Si -2.03 -4.89 -3.13", "Si 2.03 -4.89 -3.13", "Si -5.63 -0.68 -1.59", "Si -3.69 0.48 -4.72"]}, "run_times": ["the ground state of a slab in VASP, in PBEsol and then RPBE and then r²SCAN (86 atoms): 3,283 s on 16 vCPUs (Intel Xeon).", "the ground state of a slab in VASP, in r²SCAN and then RPBE and then PBEsol (86 atoms): 1,746 s on 16 vCPUs (AMD EPYC).", "a core hole of a slab in VASP, in PBEsol and then RPBE and then r²SCAN, 6 runs (86 atoms): 2,869 to 5,614 s each on 16 vCPUs (AMD EPYC, Intel Xeon).", "a core hole of a slab in VASP, in r²SCAN and then RPBE and then PBEsol (86 atoms): 4,791 s on 16 vCPUs (Intel Xeon)."]}